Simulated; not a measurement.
{"formula": "BaSrGe", "space_group": "Pnma", "property": "phonon spectrum", "method": {"name": "harmonic phonons by finite displacements in r²SCAN", "program": "The DFT code for the forces and phonopy 4.13 for the interpolation, with our own scripts for the force constants and sums", "known_error": "In our tests of r²SCAN on insulators without moments, the highest optical frequency at Γ, without any longitudinal shift, was typically 1.3% from the measured one (91 crystals) and the entropy at 298 K 1.2% (62), with nine in ten within about 6 and 4%, but one soft polar mode was 30% too low."}, "notes": ["The force constants are from frozen waves at 8 distinct wavevectors, on a superlattice that is at least 10 Å across.", "The sums over the modes are given whether or not the crystal survives to each temperature, and leave out anharmonicity and thermal expansion.", "An instability between the calculated wavevectors could be missed, as could a weak one to a uniform strain.", "The Debye temperature is that of a Debye spectrum with the same mean frequency, and can lie far from the usual one, which rests on the sound waves.", "The dispersion's lines are in the reciprocal axes of the conventional cell, and run from Γ up to the wave that doubles the primitive cell. A point with * is interpolated, which is least sure for the lowest branches, and can make a real mode imaginary. Without the LO–TO splitting, its longitudinal modes may be too low at ζ = 0, and any interpolated point is less sure.", "Wavevectors q are in the reciprocal axes of the conventional cell."], "caution": "Some of these results are doubtful; see the notes after them.", "values": {"has_imaginary_modes": false, "highest_frequency_cm-1": 156, "optical_frequencies_at_gamma_cm-1": [44, 46, 50, 52, 52, 59, 62, 64, 64, 68, 75, 76, 79, 81, 88, 89, 99, 102, 104, 113, 113, 117, 117, 120, 124, 126, 126, 129, 133, 136, 138, 140, 141], "frequencies_at_zone_boundary_cm-1": {"q = (1/2, 0, 0)": [29, 29, 38, 38, 45, 45, 52, 52, 60, 60, 62, 62, 67, 67, 78, 78, 83, 83, 85, 85, 98, 98, 117, 117, 125, 125, 126, 126, 130, 130, 131, 131, 138, 138, 145, 145], "q = (0, 0, 1/2)": [30, 30, 31, 31, 46, 46, 58, 58, 62, 62, 63, 63, 65, 65, 81, 81, 86, 86, 94, 94, 104, 104, 109, 109, 120, 120, 122, 122, 124, 124, 132, 132, 136, 136, 155, 155], "q = (0, 1/2, 1/2)": [35, 35, 39, 39, 48, 48, 56, 56, 64, 64, 67, 67, 76, 76, 84, 84, 95, 95, 103, 103, 106, 106, 108, 108, 117, 117, 123, 123, 128, 128, 130, 130, 134, 134, 143, 143], "q = (0, 1/2, 0)": [37, 37, 44, 44, 48, 48, 55, 55, 60, 60, 60, 60, 83, 83, 85, 85, 97, 97, 101, 101, 102, 102, 116, 116, 118, 118, 119, 119, 127, 127, 134, 134, 134, 134, 139, 139], "q = (1/2, 1/2, 1/2)": [38, 38, 38, 38, 55, 55, 55, 55, 62, 62, 62, 62, 77, 77, 77, 77, 90, 90, 90, 90, 111, 111, 111, 111, 124, 124, 124, 124, 126, 126, 126, 126, 141, 141, 141, 141], "q = (1/2, 0, 1/2)": [38, 38, 41, 41, 42, 42, 46, 46, 62, 62, 65, 65, 72, 72, 81, 81, 84, 84, 91, 91, 97, 97, 99, 99, 121, 121, 126, 126, 127, 127, 130, 130, 145, 145, 150, 150], "q = (1/2, 1/2, 0)": [40, 40, 40, 40, 54, 54, 54, 54, 60, 60, 60, 60, 77, 77, 77, 77, 95, 95, 95, 95, 113, 113, 113, 113, 117, 117, 117, 117, 130, 130, 130, 130, 140, 140, 140, 140]}, "dispersion_cm-1": {"(ζ, 0, 0)": {"ζ = 0": [0, 0, 0, 44, 46, 50, 52, 53, 59, 62, 64, 64, 68, 75, 76, 79, 81, 88, 89, 99, 101, 104, 113, 113, 117, 117, 120, 124, 126, 126, 129, 133, 136, 138, 140, 141], "ζ = 1/4*": [17, 20, 27, 41, 46, 49, 50, 52, 56, 60, 61, 65, 68, 77, 79, 81, 81, 82, 87, 92, 97, 102, 113, 119, 119, 120, 125, 125, 126, 129, 132, 132, 136, 138, 139, 145], "ζ = 1/2": [29, 29, 38, 38, 45, 45, 52, 52, 60, 60, 62, 62, 67, 67, 78, 78, 83, 83, 85, 85, 98, 98, 117, 117, 125, 125, 126, 126, 130, 130, 131, 131, 138, 138, 145, 145]}, "(0, ζ, 0)": {"ζ = 0": [0, 0, 0, 44, 46, 50, 52, 53, 59, 62, 64, 64, 68, 75, 76, 79, 81, 88, 89, 99, 101, 104, 113, 113, 117, 117, 120, 124, 126, 126, 129, 133, 136, 138, 140, 141], "ζ = 1/4*": [28, 32, 38, 43, 43, 45, 46, 52, 56, 62, 68, 70, 71, 79, 80, 89, 91, 91, 98, 100, 104, 106, 112, 115, 115, 116, 118, 121, 128, 128, 131, 131, 135, 136, 138, 139], "ζ = 1/2": [37, 37, 44, 44, 48, 48, 55, 55, 60, 60, 60, 60, 83, 83, 85, 85, 97, 97, 101, 101, 102, 102, 116, 116, 118, 118, 119, 119, 127, 127, 134, 134, 134, 134, 139, 139]}, "(0, 0, ζ)": {"ζ = 0": [0, 0, 0, 44, 46, 50, 52, 53, 59, 62, 64, 64, 68, 75, 76, 79, 81, 88, 89, 99, 101, 104, 113, 113, 117, 117, 120, 124, 126, 126, 129, 133, 136, 138, 140, 141], "ζ = 1/4*": [16, 17, 27, 40, 44, 46, 56, 57, 59, 61, 63, 65, 66, 71, 79, 81, 82, 87, 88, 100, 103, 104, 106, 114, 119, 119, 122, 124, 125, 125, 130, 132, 133, 137, 143, 154], "ζ = 1/2": [30, 30, 31, 31, 46, 46, 58, 58, 62, 62, 63, 63, 65, 65, 81, 81, 86, 86, 94, 94, 104, 104, 109, 109, 120, 120, 122, 122, 124, 124, 132, 132, 136, 136, 155, 155]}}, "density_of_states": {"bin_width_cm-1": 10, "percent_of_modes": [0, 0, 2, 6, 9, 9, 9, 6, 8, 8, 6, 10, 11, 10, 5, 1]}, "mean_frequency_cm-1": 91, "mean_frequency_by_element_cm-1": {"Ba": 64, "Sr": 102, "Ge": 106}, "debye_temperature_of_the_mean_frequency_K": 174, "widest_gap_cm-1": 0, "zero_point_energy_meV_per_atom": 16.8, "vibrational_free_energy_meV_per_atom": {"50 K": 15, "100 K": 7, "200 K": -26, "298 K": -70, "600 K": -251, "1000 K": -550}, "vibrational_entropy_J_per_K_mol_atoms": {"50 K": 9.8, "100 K": 22.5, "200 K": 38.4, "298 K": 48.1, "600 K": 65.4, "1000 K": 78.1}, "isochoric_heat_capacity_J_per_K_mol_atoms": {"50 K": 14.7, "100 K": 21.4, "200 K": 24.0, "298 K": 24.5, "600 K": 24.8, "1000 K": 24.9}, "isochoric_specific_heat_at_298_K_J_per_g_K": 0.247, "mean_on_site_force_constant_N_per_m": {"Ba": 39, "Sr": 59, "Ge": 52}, "rms_displacement_along_one_axis_at_298_K_Å": {"Ba": 0.145, "Sr": 0.125, "Ge": 0.124}, "rms_displacement_along_one_axis_at_0_K_Å": {"Ba": 0.047, "Sr": 0.048, "Ge": 0.05}, "rms_displacement_by_axis_at_298_K_Å": {"Ba": {"a": 0.138, "b": 0.155, "c": 0.14}, "Sr": {"a": 0.133, "b": 0.117, "c": 0.125}, "Ge": {"a": 0.127, "b": 0.124, "c": 0.122}}}, "structure": {"cell": {"a": 8.626, "b": 5.272, "c": 9.626}, "sites": [["Ba", "4c", 0.0257, 0.25, 0.1753], ["Sr", "4c", 0.1447, 0.25, 0.5796], ["Ge", "4c", 0.2671, 0.25, 0.8978]], "relaxed_in": "r²SCAN", "starting_structure": "a calculated one from the Open Quantum Materials Database"}, "ground_state": {"method": "r²SCAN", "program": "dft", "energy_above_hull_meV_per_atom": 0, "magnetic_order": "none"}, "notes_on_the_results": {"notes": ["With so small a gap the electrons are smeared by 0.15 eV, as a metal's are, which can put some of them across it.", "The band gap in r²SCAN is too small for Born charges, so the LO–TO splitting is left out near Γ, and the top of each band of modes may be too low. So may the highest frequency, and any gap between the bands may be too wide or not be real.", "The zone's boundary is listed only where a wave doubles the cell. The softest mode there has 53% of its kinetic energy on Ba, 26% on Sr and 21% on Ge, and moves the atoms mostly along c. Ba moves furthest.", "The spectrum has no gap wider than 6 cm⁻¹.", "The remaining notes are on the crystal's structure and ground state.", "Learned potentials relaxed some other structures of this formula and put them higher, and DFT didn't calculate them, so one may still be lower.", "In r²SCAN, a gap as narrow as this crystal's is often half the real one, or less."]}, "run_times": {"this_property": ["r²SCAN single point, 51 runs: from 8 s (12 atoms, 256 k-points) to 3.7 min (24 atoms, 128 k-points) on 16 vCPUs, summing to 88 min.", "phonopy, phonon spectrum and thermal properties from given force constants (12 atoms): 1 s on 4 vCPUs (AMD EPYC).", "phonopy, phonon density of states from given force constants (12 atoms): 1 s on 4 vCPUs (AMD EPYC).", "phonopy, phonon dispersion from given force constants (12 atoms): 2 s on 4 vCPUs (AMD EPYC).", "Together these used 23 vCPU-hours."]}}